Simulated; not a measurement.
{"formula": "Ba3Cr2NpO9", "space_group": "P-3m1", "property": "magnetic ground state among collinear orders", "method": {"name": "r²SCAN+U (U = 1 eV on Cr and 1 eV on Np)", "program": "dft", "known_error": "On oxides and halides with a U in our tests, it told rightly whether a magnet has a net moment or is an antiferromagnet in 158 of 184, missed measured ordered moments by 0.3 μB on average, and gave an order to 10 of 11 that really have none."}, "notes": ["The moments are spins alone, and a site's is that within a sphere whose radius is about 0.4 of its atom's shortest bond.", "A label such as O2 counts that element's sites, in the structure's order.", "The values with spin–orbit coupling rest on a further run, with no atom moved and the spins started along c. All the others leave it out. A small change in an actinide's spin doesn't show that the coupling matters little.", "The moments on neptunium are the spins alone, without the orbital moment, which opposes the spin and is usually as large or larger. The real moments on neptunium, and their order, may be quite different, or they may vanish.", "In our tests on oxides, the gap in r²SCAN with a U missed measured ones by 0.5 eV on average, and was about as often too wide as too narrow.", "With spin–orbit coupling a gap in r²SCAN+U is usually too narrow, so it needn't be nearer the real one than the gap without."], "caution": "Some of these results are doubtful; see the notes after them.", "values": {"magnetic_order": "antiferromagnetic", "kind_of_order_is_decided_in_this_method": true, "net_moment_μB_per_formula_unit": 0.0, "site_moments_μB": {"Cr": [2.39, -2.39], "Np": [0.97, -0.97], "O2": [0.03, -0.03]}, "with_spin_orbit": {"sizes_of_spin_moments_μB": {"Cr": 2.39, "Np": 0.91}}, "without_it_on_the_same_k_points": {"sizes_of_spin_moments_μB": {"Cr": 2.39, "Np": 0.97}}, "list_of_orders": [{"order": "the ground state's order (spins opposed in all of the Cr–Cr pairs at 3.99 Å and all of the Cr–Np pairs at 4.14 Å)", "energy_meV_per_magnetic_atom": -56}, {"order": "spins opposed in all of the Cr–Cr pairs at 3.99 Å and half of the Cr–Np pairs at 4.14 Å", "energy_meV_per_magnetic_atom": -54}, {"order": "spins opposed in all of the Cr–Cr pairs at 3.99 Å and none of the Cr–Np pairs at 4.14 Å", "energy_meV_per_magnetic_atom": -51}, {"order": "Cr opposed to Np (spins opposed in none of the Cr–Cr pairs at 3.99 Å and all of the Cr–Np pairs at 4.14 Å)", "energy_meV_per_magnetic_atom": -1.3}, {"order": "parallel spins", "energy_meV_per_magnetic_atom": 0}]}, "structure": {"cell": {"a": 5.752, "c": 7.121}, "sites": [["Ba", "1a", 0, 0, 0], ["Ba", "2d", "1/3", "2/3", 0.3093], ["Cr", "2d", "1/3", "2/3", 0.8478], ["Np", "1b", 0, 0, 0.5], ["O", "3e", 0.5, 0, 0], ["O", "6i", 0.1683, 0.8317, 0.6697]], "relaxed_in": "r²SCAN+U (U = 1 eV on Cr and 1 eV on Np)", "starting_structure": "a calculated one from the Alexandria database"}, "ground_state": {"method": "r²SCAN+U", "program": "dft", "energy_above_hull_meV_per_atom": 0}, "notes_on_the_results": {"notes": ["By their coarse meshes of k-points, the list's energies can be several meV off.", "Spins are opposed in all of the Cr–Cr pairs at 3.97 Å and in all of the Cr–Np pairs at 4.14 Å. The spins form alternating (001) layers, 2.2 to 2.5 Å apart. The pairs that O bridges at over 140° are Cr–O–Cr at 3.97 Å (180°), all opposed; and Cr–O–Np at 4.14 Å (178°), all opposed.", "This is the lowest state found from 12 collinear starts. The list's distances and energies, per Cr or Np atom, are from rougher runs with fewer k-points, on the structure relaxed from parallel spins. With the two compared states relaxed and with the full k-points, this state lies 57 meV per Cr or Np atom below parallel spins. The list leaves out further states, from −37 up.", "The electrons with a U may settle in several states, and this is the lowest that a search found in this cell."]}}